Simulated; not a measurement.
{"formula": "C8H9N3", "space_group": "P2_1/c", "property": "spin–orbit splittings at the band edges", "method": {"name": "r²SCAN with spin–orbit coupling", "program": "dft", "known_error": "In our tests on 11 semiconductors with no atom heavier than tellurium, r²SCAN's split-off energies were typically 5% under the measured ones (in Carrier and Wei, arXiv:cond-mat/0403409), while its gaps are usually too narrow, and its spin splittings have had only one test against measurement (Sakano et al., arXiv:1205.3005)."}, "notes": ["The bands, and so the gap, were made self-consistent with spin–orbit coupling, with no atom moved.", "The crystal has an inversion, which with time reversal keeps every level twofold, so no band's spins are split.", "Coordinates of k are in the reciprocal axes of the conventional cell.", "The remaining notes are on the crystal's structure and ground state.", "In a crystal of molecules, the gap in r²SCAN+rVV10 was typically 35 to 45% narrower than by G₀W₀ in our tests."], "values": {"r²SCAN_gap_without_the_coupling_eV": 3.05, "r²SCAN_gap_with_the_coupling_eV": 3.05, "valence_top_at": "near k = (0.15, 0, −0.48)", "conduction_bottom_at": "zone-boundary point k = (0, 0.5, 0.5)", "valence_spin_splitting_meV": 0, "valence_spin_splitting_coefficient_α_eV_Å": 0, "conduction_spin_splitting_meV": 0, "conduction_spin_splitting_coefficient_α_eV_Å": 0}, "structure": {"cell": {"a": 5.614, "b": 8.12, "c": 15.828, "beta": 103.38}, "sites": [["C", "4e", 0.0185, 0.1655, 0.4309], ["C", "4e", 0.1015, 0.5074, 0.8209], ["C", "4e", 0.1324, 0.5268, 0.233], ["C", "4e", 0.1745, 0.6582, 0.5038], ["C", "4e", 0.1796, 0.0605, 0.4027], ["C", "4e", 0.2142, 0.7038, 0.1216], ["C", "4e", 0.2437, 0.2401, 0.0799], ["C", "4e", 0.2915, 0.6343, 0.2043], ["H", "4e", 0.0926, 0.1443, 0.8212], ["H", "4e", 0.2206, 0.5913, 0.7966], ["H", "4e", 0.2036, 0.5784, 0.4522], ["H", "4e", 0.1944, 0.1642, 0.1301], ["H", "4e", 0.2856, 0.1353, 0.6049], ["H", "4e", 0.3604, 0.0341, 0.4421], ["H", "4e", 0.374, 0.0663, 0.8422], ["H", "4e", 0.4036, 0.1873, 0.0618], ["H", "4e", 0.4713, 0.6621, 0.2444], ["N", "4e", 0.0375, 0.2436, 0.0058], ["N", "4e", 0.1939, 0.0441, 0.8148], ["N", "4e", 0.3309, 0.6845, 0.5789]], "relaxed_in": "r²SCAN+rVV10", "starting_structure": "a measured one from the Crystallography Open Database"}, "ground_state": {"method": "r²SCAN+rVV10", "program": "dft", "energy_above_hull_meV_per_atom": 157, "magnetic_order": "none"}, "notes_on_the_results": {"notes": ["Without the coupling, neither edge is a threefold level that lies clear of the other bands, so no split-off energy is given.", "The remaining notes are on the crystal's structure and ground state.", "Its volume ends 8% smaller and its cell's b ends 8% shorter than in the measured structure from which it began. The calculation leaves out thermal and zero-point expansion."]}, "run_times": {"this_property": ["r²SCAN single point, 2 runs (80 atoms): 15 s (16 k-points) and 22 s (60 k-points) on 16 vCPUs (Intel Xeon).", "r²SCAN single point with band energies, 3 runs (80 atoms, 16 k-points): from 13 s (bands at 15 k-points) to 46 s (bands at 68 k-points) on 16 vCPUs (Intel Xeon), summing to 91 s.", "r²SCAN+SOC single point with band energies (80 atoms, 16 k-points, with a search for the band edges over many further k-points): 36 s on 16 vCPUs (Intel Xeon).", "Together these used 44 vCPU-minutes."]}}